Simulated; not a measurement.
{"title": "HF splitting its H–F bond, from starts over GaCl and N, on GaN(0001), with three Cl for every four top Ga atoms, at site 2", "sort": "a cation's further halogenation", "process": "chemical etching, by neutral molecules or atoms in a vacuum, with no ions, light or solvent", "equation": "*GaCl + HF(g) → *GaCl–F + H (on 1 N)", "notation": "A star marks an atom that is bound to the rest of the solid, a dot a dangling bond, and (g) one molecule or atom in the gas. A cation is written with every halogen that touches it, shared ones included, and without its other anions, so that isn't its valence.", "surface": "GaN(0001), with three Cl for every four top Ga atoms.", "molecules": ["HF, hydrogen fluoride"], "series": [{"series": "A molecule parts over two of the surface's atoms (the proton's relay: none; the surface: GaN(0001), with three Cl for every four top Ga atoms; the site: 2; the cation's halogens: Cl; the atoms to which its halves are drawn: Ga and N)", "what_changes": "the etchant", "here": "HF"}, {"series": "A molecule parts over two of the surface's atoms (the etchant: HF; the surface: GaN(0001), with three Cl for every four top Ga atoms; the site: 2; the cation's halogens: Cl; the atoms to which its halves are drawn: Ga and N)", "what_changes": "the proton's relay", "here": "none"}], "method": {"slab": "The slab was cut from the bulk crystal, with 4 bilayers, and H on three in four of the back's N atoms, which fills its bands. The lowest 2 bilayers and those H are held. The best arrangements from annealing with the learned potential PET-MAD-S were at most 0.01 eV lower in DFT. For this record DFT relaxed all but the 57 held atoms of the slab's 114 (Ga₄₈N₄₈H₉Cl₉), in a periodic cell of 11.01 by 11.01 Å at 120° (1.05 nm²) that is 27.5 Å high.", "dft": "Plane-wave PAW DFT, with a cutoff of 570 eV (around which the plane waves fade out), a 2×2 mesh of k-points shifted from Γ by 0.5 and 0.5 of a step, Gaussian smearing of 0.01 eV and a dipole correction. Each gas is one molecule in a box, at the same cutoff. Structures were converged on r²SCAN+rVV10's own forces, to 0.03 eV/Å unless a doubt says otherwise, by our optimiser, in which a learned potential only chooses the next point. Each energy is then a single point with a search for lower electronic states, magnetic ones included. The values in HSE06-D3(BJ), rev-vdW-DF2, RPBE and ωB97M-V are such single points on r²SCAN+rVV10's structures, and not those methods' own minima or saddles. RPBE has no dispersion term, so can put a state that dispersion binds, as it does a large adsorbed molecule, far too high.", "search": "Paths were searched with the potential PET-MAD (PET-MAD-S 1.6, learned from r²SCAN without spin), with D3(BJ) added. From 3 choices of reacting atoms it relaxed 112 poses with the bonds half made, tried to climb from 16 of them to saddles, and drove the bonds from 10 other starts, and found 19 paths, repeats included. 2 of the lowest paths were then tried in DFT. The record gives one that runs downhill from the gas if there is one, and otherwise the lowest, preferring those without side reactions. Each saddle has a negative curvature in DFT, and was followed down on both sides. A lower path, or another reaction altogether, may exist. Any barrier between the gas and the path's start wasn't searched for in DFT. Beside those counts, a second search from 29 new starts, with another learned potential, offered DFT no further path.", "zero_point_terms": "They are harmonic, from the vibrations of 10 atoms at and around the reacting bonds, with all the others held.", "warnings": "The optimiser's points go through the program's interface for dynamics, which can warn of a trajectory's energy whenever the search jumps to an unrelated structure. A real change of electronic state at a given structure shows against its single point, and is then listed as a doubt."}, "known_errors": ["This sort of step hasn't been checked against measurements. Where 17 saddles from the same search were set against experiments, mostly for small molecules on silicon and metals, r²SCAN+rVV10's energy from the gas was off by 0.38 eV on average (70% of their mean size), and too low in 16.", "In a random 44 steps with a whole barrier, a harder search from another seed moved that by a mean 0.04 eV (3%), and lowered no highest saddle by over 0.05 eV, but in two it found only a barrier 0.3 or 0.5 eV (5 or 48%) higher. Of eight with a partial or stray path, it lowered one by 1.05 eV (75% of those barriers' mean). Of 11 with no barrier, it gave a saddle in one. ", "Energies are electronic ones, extrapolated to no smearing, with no zero-point, thermal or entropy terms and no spin–orbit coupling. They hold for this slab and coverage, and the slab's size wasn't varied for this case."], "doubts": ["Some of these results are doubtful; see the notes after them."], "reacting_bonds": {"mechanism_searched": "The molecule's F goes to Ga. Its H is drawn towards N, but may end elsewhere.", "site_and_mechanism": "over two bonded atoms", "bonds_to_form": ["Ga91–F115"], "bonds_to_break": ["F115–H116"], "pairs_that_the_search_drew_together": ["N79–H116"], "bonds_free_to_break_or_stay": ["Ga91–N79"]}, "outcome": "One saddle was found on the path. The lowest product found is another form of *GaCl–F + H (on 1 N).", "values": [{"quantity": "barrier, for a later part of the step", "definition": "The energy of the saddle less that of the path's start.", "eV": {"r²SCAN+rVV10": 1.47, "HSE06-D3(BJ)": 1.49, "rev-vdW-DF2": 1.5, "RPBE": 1.58, "ωB97M-V": 1.56}, "agreement": "The slab's 4 methods with dispersion span 0.09 eV, or 6% of r²SCAN+rVV10's value.", "zero_point_term_to_add_eV": {"r²SCAN+rVV10": -0.07}}, {"quantity": "saddle's energy from the gas, for a later part of the step", "definition": "The energy of the saddle less that of the reactants apart. It's negative where the saddle lies below the gas's level.", "eV": {"r²SCAN+rVV10": 0.94, "HSE06-D3(BJ)": 1.1, "rev-vdW-DF2": 1.22, "RPBE": 1.81, "ωB97M-V": 1.13}, "agreement": "The slab's 4 methods with dispersion agree on the sign, and span 0.28 eV, or 30% of r²SCAN+rVV10's value. RPBE, without dispersion, has the same sign as r²SCAN+rVV10.", "zero_point_term_to_add_eV": {"r²SCAN+rVV10": -0.01}}, {"quantity": "reverse barrier, for a part of the step", "definition": "The energy of the saddle less that of the path's end.", "eV": {"r²SCAN+rVV10": 0.57, "HSE06-D3(BJ)": 0.56, "rev-vdW-DF2": 0.54, "RPBE": 0.63, "ωB97M-V": 0.66}, "agreement": "The slab's 4 methods with dispersion span 0.12 eV, or 21% of r²SCAN+rVV10's value.", "zero_point_term_to_add_eV": {"r²SCAN+rVV10": -0.14}}, {"quantity": "largest rise", "definition": "Each method's own largest rise from one state to a later one, between the reactants and the products, among the states that it calculated. In r²SCAN+rVV10 it's from the path's start to the saddle.", "eV": {"r²SCAN+rVV10": 1.47, "HSE06-D3(BJ)": 1.49, "rev-vdW-DF2": 1.5, "RPBE": 1.81, "ωB97M-V": 1.56}, "agreement": "The slab's 4 methods with dispersion span 0.09 eV, or 6% of r²SCAN+rVV10's value.", "zero_point_term_to_add_eV": {"r²SCAN+rVV10": -0.07}}, {"quantity": "adsorption energy", "definition": "The energy of the path's start less that of the reactants apart. It's negative where the gas binds, before it reacts. Only places near the reacting sites were searched.", "eV": {"r²SCAN+rVV10": -0.53, "HSE06-D3(BJ)": -0.39, "rev-vdW-DF2": -0.28, "RPBE": 0.24, "ωB97M-V": -0.43}, "agreement": "The slab's 4 methods with dispersion agree on the sign, and span 0.25 eV, or 47% of r²SCAN+rVV10's value. RPBE, without dispersion, has the opposite sign to r²SCAN+rVV10.", "zero_point_term_to_add_eV": {"r²SCAN+rVV10": 0.06}}, {"quantity": "reaction energy", "definition": "The energy of the path's end less that of the reactants apart. It's negative where the step releases energy. The product is the minimum in which this path ends, and may not be the lowest.", "eV": {"r²SCAN+rVV10": 0.37, "HSE06-D3(BJ)": 0.54, "rev-vdW-DF2": 0.68, "RPBE": 1.18, "ωB97M-V": 0.47}, "agreement": "The slab's 4 methods with dispersion agree on the sign, and span 0.31 eV, or 84% of r²SCAN+rVV10's value. RPBE, without dispersion, has the same sign as r²SCAN+rVV10.", "zero_point_term_to_add_eV": {"r²SCAN+rVV10": 0.13}}, {"quantity": "reaction energy to the lowest product found", "definition": "The energy of the same bond's splitting, to the lowest product found, which another step's search on this surface had reached, and DFT relaxed again here. No path to that product was calculated. This case's series take this value. Its route or site: over two bonded atoms. In it N78 is bonded to H116, Ga88, Ga66 and Ga90; Ga91 is bonded to F115, N79, N82 and Cl110; F115 is bonded to Ga91 and Ga92; H116 is bonded to N78. The lowest product also has Ga87–Cl113 formed, and N78–Ga91 and Ga92–Cl109 parted, which its energy includes. r²SCAN+rVV10 chose that product, and in RPBE the record's other one is lower.", "eV": {"r²SCAN+rVV10": 0.31, "HSE06-D3(BJ)": 0.53, "rev-vdW-DF2": 0.63, "RPBE": 1.27, "ωB97M-V": 0.4}, "agreement": "The slab's 4 methods with dispersion agree on the sign, and span 0.32 eV, or 103% of r²SCAN+rVV10's value. RPBE, without dispersion, has the same sign as r²SCAN+rVV10."}], "states": {"about": "All of these are r²SCAN+rVV10's, unless a key names another method. An atom's number is its place in the cell, and a bonded neighbour is any atom within about 1.3 times the sum of the covalent radii, which at a saddle can be a mere contact. Energies count from the surface before the step, with any arriving gas far away. An imaginary wavenumber is from DFT's curvature along a direction that the optimiser's model gave, so its size is a lower limit. Stiff vibrations are the harmonic ones above 1300 cm⁻¹, of the atoms around the reacting bonds alone. A slab's gap and edges are those of the whole thin slab at its k-points, surface states and underside included, so they aren't the material's own. Those points omit Γ, so they can overstate even the slab's gap, and serve only to compare states. Where a molecule has no bound empty level, its LUMO is a state of its box. The dipole is the whole cell's, and is positive where its positive end is on top.", "in_order": [{"state": "the surface before the step", "is": "a minimum", "lengths_Å": {"Ga91–N79": 1.95}, "bonded_neighbours_Å": {"N79": "Ga67 1.93, Ga89 1.94, Ga91 1.95, Ga92 1.98", "Ga91": "N82 1.94, N79 1.95, N78 1.97, Cl110 2.17"}, "bader_charges_e": {"N79": -1.64, "Ga91": 1.66}, "gap_eV": {"r²SCAN+rVV10": 3.03, "HSE06-D3(BJ)": 3.75}, "band_edges_from_the_vacuum_eV": {"r²SCAN+rVV10": {"highest_filled": -7.92, "lowest_empty": -4.89}, "HSE06-D3(BJ)": {"highest_filled": -8.5, "lowest_empty": -4.75}}, "dipole_e_Å": -2.03}, {"state": "the arriving gas", "is": "a molecule of HF", "lengths_Å": {"F115–H116": 0.92}, "stiff_vibrations_per_cm": [4095], "bonded_neighbours_Å": {"F115": "H116 0.92", "H116": "F115 0.92"}, "bader_charges_e": {"F115": -0.72, "H116": 0.72}, "homo_lumo_gap_eV": {"r²SCAN+rVV10": 9.73, "HSE06-D3(BJ)": 10.74}}, {"state": "the path's start", "is": "a minimum", "energy_eV": -0.53, "lengths_Å": {"Ga91–F115": 1.95, "F115–H116": 1.04, "N79–H116": 2.82, "Ga91–N79": 1.93}, "stiff_vibrations_per_cm": [2112], "bonded_neighbours_Å": {"N79": "Ga91 1.93, Ga92 1.94, Ga67 1.95, Ga89 1.96", "Ga91": "N78 1.92, N82 1.93, N79 1.93, F115 1.95", "F115": "H116 1.04, Ga91 1.95", "H116": "F115 1.04, Cl114 1.68"}, "bader_charges_e": {"N79": -1.65, "Ga91": 1.76, "F115": -0.75, "H116": 0.67, "sum over the atoms from the gas": -0.08}, "gap_eV": {"r²SCAN+rVV10": 2.45, "HSE06-D3(BJ)": 3.19}, "dipole_e_Å": -2.12, "other_bonds_since_the_reactants": "Ga86–Cl111, Ga90–Cl110, Ga93–Cl112, Ga94–Cl110, Ga96–Cl112 and Cl114–H116 formed, and Ga85–Cl108, Ga86–Cl106, Ga90–Cl107, Ga91–Cl110, Ga92–Cl109, Ga93–Cl111, Ga94–Cl112 and Ga96–Cl114 parted"}, {"state": "the saddle", "is": "a saddle", "energy_eV": 0.94, "lengths_Å": {"Ga91–F115": 1.87, "F115–H116": 1.18, "N79–H116": 1.28, "Ga91–N79": 2.21}, "angles_deg": {"H116–F115–Ga91": 75, "N79–Ga91–F115": 71}, "imaginary_wavenumber_per_cm": 822, "stiff_vibrations_per_cm": [1602], "bonded_neighbours_Å": {"N79": "H116 1.28, Ga89 1.99, Ga92 1.99, Ga67 2.00, Ga91 2.21", "Ga91": "F115 1.87, N78 1.90, N82 1.90, N79 2.21, H116 1.93, Cl110 2.50", "F115": "H116 1.18, Ga91 1.87", "H116": "F115 1.18, N79 1.28, Ga91 1.93"}, "bader_charges_e": {"N79": -1.69, "Ga91": 1.77, "F115": -0.71, "H116": 0.59, "sum over the atoms from the gas": -0.13}, "gap_eV": {"r²SCAN+rVV10": 2.33, "HSE06-D3(BJ)": 3.04}, "dipole_e_Å": -2.26, "other_bonds_since_the_reactants": "Ga86–Cl111, Ga90–Cl110, Ga93–Cl112, Ga94–Cl110 and Ga96–Cl112 formed, and Ga85–Cl108, Ga86–Cl106, Ga90–Cl107, Ga92–Cl109, Ga94–Cl112 and Ga96–Cl114 parted"}, {"state": "the path's end", "is": "a minimum", "energy_eV": 0.37, "lengths_Å": {"Ga91–F115": 1.75, "F115–H116": 1.89, "N79–H116": 1.0, "Ga91–N79": 3.04}, "stiff_vibrations_per_cm": [3657], "bonded_neighbours_Å": {"N79": "H116 1.00, Ga67 1.91, Ga89 1.94, Ga92 1.95", "Ga91": "F115 1.75, N78 1.93, N82 1.95, Cl110 2.23", "F115": "Ga91 1.75", "H116": "N79 1.00"}, "bader_charges_e": {"N79": -1.45, "Ga91": 1.75, "F115": -0.74, "H116": 0.33, "sum over the atoms from the gas": -0.41}, "gap_eV": {"r²SCAN+rVV10": 2.25, "HSE06-D3(BJ)": 2.99}, "dipole_e_Å": -2.22, "other_bonds_since_the_reactants": "Ga86–Cl111, Ga93–Cl112, Ga94–Cl110 and Ga96–Cl112 formed, and Ga85–Cl108, Ga86–Cl106, Ga90–Cl107, Ga92–Cl109, Ga93–Cl111, Ga94–Cl112 and Ga96–Cl114 parted"}]}, "structures": {"about": "Positions in Å of the reacting groups and the atoms that hold them, with the vacuum along +z. The minima and saddles are r²SCAN+rVV10's. The slab is periodic in its plane, so two bonded atoms may be printed a cell apart.", "the path's start": "Ga67 3.66 6.35 12.78; N78 3.69 3.15 14.75; N79 3.65 6.34 14.73; N82 6.42 4.79 14.73; Ga89 1.81 6.35 15.39; Ga91 4.59 4.75 15.32; Ga92 4.60 7.93 15.32; Cl110 5.88 2.92 17.21; Cl114 4.51 7.90 17.55; F115 4.37 5.22 17.21; H116 4.41 6.22 17.45", "the saddle": "Ga67 3.67 6.34 12.84; N78 3.67 3.10 14.74; N79 3.65 6.37 14.85; N82 6.47 4.77 14.72; Ga89 1.74 6.37 15.39; Ga91 4.72 4.52 15.42; Ga92 4.62 8.02 15.38; Cl110 5.73 3.06 17.18; Cl114 4.53 8.23 17.51; F115 4.20 5.43 16.97; H116 3.82 6.09 16.08", "the path's end": "Ga67 3.64 6.38 12.72; N78 3.74 3.05 14.83; N79 3.51 6.58 14.62; N82 6.45 4.73 14.79; Ga89 1.77 6.39 15.44; Ga91 4.91 4.18 15.86; Ga92 4.60 7.98 15.42; Cl110 6.12 3.16 17.43; Cl114 4.44 8.04 17.54; F115 4.08 5.38 16.84; H116 3.97 5.77 14.99"}, "notes_on_the_results": {"doubts": ["The slab is undoped, so the field of the crystal's spontaneous polarisation isn't screened by carriers. In the pattern that was calculated for this cell, two Cl in three lean into uneven bridges.", "By the path's start, Ga86–Cl111 and Ga96–Cl112 formed, and Ga86–Cl106 parted too. The search didn't ask for that, and the energies include it.", "One of the potential's lowest adsorbed complexes reacted as DFT relaxed it, by this step or another, so there may be a way with no barrier.", "By the path's start Cl106, Cl107, Cl108, Cl109, Cl110, Cl112 and Cl114 have already moved by over 1 Å, with Ga86–Cl111, Ga90–Cl110, Ga93–Cl112, Ga94–Cl110 and Ga96–Cl112 formed, and Ga85–Cl108, Ga86–Cl106, Ga90–Cl107, Ga91–Cl110, Ga92–Cl109, Ga94–Cl112 and Ga96–Cl114 parted. No saddle was located for that, and one may lie higher."]}, "run_times": ["search for the step's paths with the learned potential PET-MAD and D3(BJ) (116 atoms): 2,227 s on 16 vCPUs (Intel Xeon).", "starts for a second search with the learned potential PET-MAD and D3(BJ) (116 atoms): 234 s on 8 vCPUs (Intel Xeon).", "searches for saddles and their ends with a learned potential, and not DFT (116 atoms): 91 s on one shared H100.", "r²SCAN+rVV10 relaxation, with the learned potential PET-MAD choosing the steps, 6 runs (114 to 116 atoms): 53 to 176 s each on 16 vCPUs (AMD EPYC).", "r²SCAN+rVV10 single point, with a search for lower electronic states, 9 runs (114 to 116 atoms): 103 to 369 s each on 16 vCPUs (AMD EPYC, Intel Xeon, Intel Xeon 6975P-C).", "r²SCAN+rVV10 relaxation of a molecule in the DFT code, with the learned potential PET-MAD choosing the steps (2 atoms): 11 s on 8 vCPUs (AMD EPYC).", "r²SCAN+rVV10 single point of a molecule in the DFT code, with a search for lower electronic states (2 atoms): 17 s on 8 vCPUs (AMD EPYC).", "r²SCAN+rVV10 search for saddles and their ends in the DFT code, with the learned potential PET-MAD choosing the steps (116 atoms): 1,080 s on 16 vCPUs (AMD EPYC).", "rev-vdW-DF2 single point, with a search for lower electronic states, 2 runs (114 to 116 atoms): 107 to 139 s each on 16 vCPUs (Intel Xeon).", "RPBE single point, with a search for lower electronic states, 2 runs (114 to 116 atoms): 88 to 243 s each on 16 vCPUs (AMD EPYC).", "HSE06-D3(BJ) single point, with a search for lower electronic states (116 atoms): 44 s on one H100.", "ωB97M-V single point, with a search for lower electronic states (116 atoms): 76 s on one H100.", "rev-vdW-DF2 single point of a molecule in the DFT code, with a search for lower electronic states (2 atoms): 9 s on 8 vCPUs (AMD EPYC).", "RPBE single point of a molecule in the DFT code, with a search for lower electronic states (2 atoms): 6 s on 8 vCPUs (AMD EPYC).", "HSE06-D3(BJ) single point of a molecule in the DFT code, with a search for lower electronic states (2 atoms): 12 s on 8 vCPUs (AMD EPYC).", "ωB97M-V single point of a molecule in the DFT code, with a search for lower electronic states (2 atoms): 30 s on 8 vCPUs (AMD EPYC).", "HSE06-D3(BJ) single point, with a search for lower electronic states (114 atoms): 1,270 s on 16 vCPUs (Intel Xeon).", "ωB97M-V single point, with a search for lower electronic states (114 atoms): 5,070 s on 16 vCPUs (Intel Xeon).", "rev-vdW-DF2 single points on 3 structures in the DFT code, with a search for lower electronic states (116 atoms): 288 s on 16 vCPUs (AMD EPYC).", "RPBE single points on 3 structures in the DFT code, with a search for lower electronic states (116 atoms): 778 s on 16 vCPUs (Intel Xeon Platinum 8259CL).", "HSE06-D3(BJ) single points on 3 structures in the DFT code, with a search for lower electronic states (116 atoms): 3,253 s on 16 vCPUs (AMD EPYC).", "ωB97M-V single points on 3 structures in the DFT code, with a search for lower electronic states (116 atoms): 17,362 s on 16 vCPUs (Intel Xeon).", "r²SCAN+rVV10 force constants by finite differences in the DFT code, 4 runs (114 to 116 atoms): 730 to 2,761 s each on 16 vCPUs (AMD EPYC, Intel Xeon).", "r²SCAN+rVV10 force constants by finite differences in the DFT code (2 atoms): 25 s on 8 vCPUs (AMD EPYC)."]}